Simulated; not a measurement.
{"formula": "V8Ga3", "space_group": "C2/m", "property": "electric field gradients and quadrupole couplings", "method": {"name": "r²SCAN", "program": "dft", "known_error": "In our tests on 74 crystals, none a known magnet or with a U, 83 quadrupole couplings lay typically 10% from the measured ones, but small ones can be far off, and in four salts with nearly degenerate d orbitals Fe's Mössbauer splittings were mostly 1.6 to 3 times too large."}, "notes": ["The gradients are for atoms at rest. Vzz is the tensor's principal value of largest size. A coupling is the size of eQVzz/h, for the isotope's tabulated quadrupole moment Q (Stone, IAEA, INDC(NDS)-0833, 2021). A site's number counts its element's sites in the structure's order.", "The gradients are those of the magnetic state, whose order, uneven filling of the orbitals or slight distortion can give a site a gradient or an asymmetry that the structure's symmetry forbids. Where it makes a site's atoms differ, the largest is given. An NQR line leaves out the hyperfine field of that order, which would split it.", "The remaining notes are on the crystal's structure and ground state.", "r²SCAN can give a metal moments that are too large, or that the real one lacks, and can choose the wrong order."], "structure": {"cell": {"a": 9.059, "b": 3.218, "c": 10.696, "beta": 104.45}, "sites": [["V", "4i", 0.1598, 0, 0.2655], ["V", "4i", 0.265, 0, 0.9055], ["V", "4i", 0.3639, 0, 0.5484], ["V", "4i", 0.4473, 0, 0.1787], ["Ga", "2a", 0, 0, 0], ["Ga", "4i", 0.1051, 0, 0.6419]], "relaxed_in": "r²SCAN", "starting_structure": "a calculated one from the Alexandria database"}, "values": {"sites": {"V1": {"Vzz_1e21_V_per_m2": 3.27, "asymmetry": 0.43, "isotope": "51V", "quadrupole_coupling_size_MHz": 4.11, "highest_NQR_line_MHz": 0.863}, "V2": {"Vzz_1e21_V_per_m2": 3.27, "asymmetry": 0.48, "isotope": "51V", "quadrupole_coupling_size_MHz": 4.11, "highest_NQR_line_MHz": 0.859}, "V3": {"Vzz_1e21_V_per_m2": 1.01, "asymmetry": 0.49, "isotope": "51V", "quadrupole_coupling_size_MHz": 1.27, "highest_NQR_line_MHz": 0.266}, "V4": {"Vzz_1e21_V_per_m2": -3.87, "asymmetry": 0.72, "isotope": "51V", "quadrupole_coupling_size_MHz": 4.87, "highest_NQR_line_MHz": 0.986}, "Ga1": {"Vzz_1e21_V_per_m2": 4.04, "asymmetry": 0.65, "Vzz_axis": "along b", "isotope": "69Ga", "quadrupole_coupling_size_MHz": 16.7, "highest_NQR_line_MHz": 8.92}, "Ga2": {"Vzz_1e21_V_per_m2": -3.79, "asymmetry": 0.79, "Vzz_axis": "at 46° to its shortest bond (to V)", "isotope": "69Ga", "quadrupole_coupling_size_MHz": 15.7, "highest_NQR_line_MHz": 8.61}}}, "ground_state": {"method": "r²SCAN", "program": "dft", "energy_above_hull_meV_per_atom": 65, "magnetic_order": "antiferromagnetic"}, "notes_on_the_results": {"notes": ["By Löwdin's projections, Ga1's p orbital along the axis of Vzz holds 0.85 electrons, and the two across it 1.00 each on average; Ga2's p orbital along the axis of Vzz holds 1.00 electrons, and the two across it 0.89 each on average. These counts move charge from anions to cations, so they compare only between sites with like neighbours, and to about 0.03 electron. In our tests an imbalance of under 0.2 electron followed the gradient poorly.", "At V1, V2, V3 and V4, a coarser mesh of k-points may change the gradient by up to a quarter, or by 0.04 × 10²¹ V/m² where it is small."]}, "run_times": {"this_property": ["r²SCAN single point with electric field gradients, 2 runs (11 atoms, spin-polarised): 2.6 min (640 k-points) and 4.4 min (1,200 k-points) on 16 vCPUs (AMD EPYC).", "r²SCAN single point (11 atoms, 640 k-points, spin-polarised): 3.0 min on 16 vCPUs (AMD EPYC).", "Together these used 2.7 vCPU-hours."]}}